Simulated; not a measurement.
{"material": "amorphous Zn₅₃Sn₃₈Ga₉ oxide", "family": "amorphous oxide semiconductors", "design": {"base": "Zn", "second": "Sn", "second_percent": 38, "third": "Ga", "third_percent": 9, "fourth": null, "fourth_percent": 0}, "nominal_atomic_percent": {"Ga": 3.71, "O": 58.76, "Sn": 15.67, "Zn": 21.86}, "method": "One cell of this glass, which learned potentials quenched from the melt and DFT then relaxed. One cell's values scatter about the glass's. Springs kept the hot anions from pairing. So fast a quench leaves more disorder than a real glass has, and the composition may really crystallise or unmix. VASP then calculated the cells in r²SCAN+rVV10 at one k-point, without spin. A cell counts as relaxed if no force is over 0.15 eV/Å. A learned potential proposes how the ions follow a strain or a field, and directions in which it slides are pinned. That can leave one cell's modulus a fifth too high. The moduli are Voigt's averages, an upper bound. Neighbours are counted within 1.32 times the cation's usual distance to its three nearest anions, and their means are over the cations. The mean bond length averages each kind of bond's median. The formation energy is from the elements' crystals and molecules, whose runs had their own cutoff and k-meshes, with no correction. The electrons' responses are plain r²SCAN's. ε∞ is from our DFT code, by perturbation theory on a 3×3×3 mesh, with the cells as VASP had relaxed them. The ions' part of κ is VASP's, with Born charges from a finite field at one k-point. The spectrum is VASP's, of independent electrons on a 3×3×3 mesh, with the empty bands raised by HSE06's shift. Tauc's line is fitted where α is 30,000 to 200,000 per cm, and no gap is given where it ends well below the cells' lowest transitions. The index is at 633 nm, from our DFT code's ε∞, with that spectrum's dispersion.", "check_against_measurements": {"summary": "Against measurements on dense films and bulk glasses of oxides and oxynitrides, this method's mean error, and its root-mean-square error in a change, were: density 1% low and 5% (45 cases); Young's modulus 18% low and 21% (29 cases); index 1% high and 3% (34 cases); dielectric constant κ 3% low and 37% (76 cases); Tauc gap 13% low and 23% (31 cases, and 1 with no value). Over amorphous materials of all sorts, they were 1% high and 2% for 50 bond lengths, and 1% high and 13% for 53 coordination numbers. No formation energy or thermal conductivity was compared. Those cases had ε∞ from VASP's finite field at one k-point, so the index and κ with our DFT code's ε∞ haven't been compared with measurements.", "properties": {"density": {"bar": "met", "least_change_taken_as_resolved": "12%"}, "Young's modulus": {"bar": "missed, with an error in a change of 21% (23% among films), against a bar of 11% and 64% for predicting no change", "least_change_taken_as_resolved": "26%"}, "refractive index": {"bar": "missed, with an error in a change of 4.1% among films, against a bar of 3.5% and 19% for predicting no change", "least_change_taken_as_resolved": "7%"}, "dielectric constant κ": {"bar": "missed, with an error in a change of 37% (45% among films), against a bar of 15% and 90% for predicting no change", "least_change_taken_as_resolved": "57%"}, "mean bond length": {"bar": "missed, with an error in a change of 2.7% among films, against a bar of 2% and 22% for predicting no change", "least_change_taken_as_resolved": "4%"}, "mean coordination number": {"bar": "missed, with an error in a change of 13% (15% among films), against a bar of 10% and 69% for predicting no change", "least_change_taken_as_resolved": "17%"}}}, "atoms_in_the_cell": {"Ga": 4, "O": 58, "Sn": 15, "Zn": 22}, "density_g_per_cm3": 6.108, "youngs_modulus_gpa": 103.66, "mean_coordination": 4.951, "mean_bond_length_angstrom": 2.023, "formation_energy_ev_per_atom": -1.693, "static_dielectric_constant": 16.018, "refractive_index": 2.116, "bulk_modulus_gpa": 103.373, "shear_modulus_gpa": 38.886, "electronic_dielectric_constant": 4.256, "hse06_gap_between_levels_at_gamma_ev": 2.261, "failures": [], "structure_from_the_learned_potential": {"cubic_cell_side_angstrom": 10.657, "positions_angstrom": {"Ga": [[1.641, 9.398, 1.44], [8.797, 0.351, 0.13], [4.691, 0.142, 1.848], [1.328, 8.645, 7.719]], "O": [[7.966, 10.221, 5.578], [5.49, 7.435, 4.046], [6.025, 6.741, 1.301], [4.931, 9.424, 6.221], [9.031, 4.884, 2.382], [2.751, 9.383, 3.738], [0.927, 2.539, 7.986], [0.266, 10.389, 4.647], [5.724, 1.774, 1.41], [1.921, 1.479, 10.296], [5.781, 1.204, 6.985], [1.017, 5.192, 3.213], [9.225, 2.168, 4.151], [9.118, 4.737, 7.993], [0.856, 0.28, 2.044], [2.993, 6.556, 0.571], [0.9, 4.546, 9.761], [1.278, 5.445, 6.414], [2.374, 10.11, 8.326], [1.396, 2.968, 4.566], [7.077, 5.064, 3.936], [3.725, 2.135, 8.388], [4.143, 4.581, 3.665], [2.042, 8.431, 6.064], [4.847, 9.55, 8.897], [8.867, 9.169, 10.6], [3.524, 4.134, 6.278], [3.035, 0.992, 5.967], [3.362, 9.834, 1.004], [8.259, 7.86, 2.78], [3.703, 4.843, 9.121], [10.607, 7.282, 8.238], [10.038, 7.364, 5.068], [2.558, 7.343, 8.559], [10.307, 6.408, 0.444], [0.696, 8.097, 2.417], [8.603, 3.4, 10.392], [0.149, 2.924, 1.731], [8.701, 2.019, 7.007], [9.892, 1.167, 9.584], [2.64, 6.832, 4.137], [7.227, 0.873, 9.789], [5.948, 6.633, 9.029], [7.469, 9.199, 8.127], [8.535, 0.572, 1.901], [6.493, 2.108, 4.413], [3.027, 3.5, 0.92], [9.406, 4.602, 5.192], [5.801, 4.278, 0.851], [10.485, 9.852, 7.619], [3.429, 1.427, 2.736], [6.313, 3.678, 8.81], [6.0, 9.603, 0.981], [6.423, 4.283, 6.336], [5.703, 10.183, 3.383], [4.568, 6.697, 6.332], [1.247, 8.675, 10.421], [8.029, 6.708, 6.686]], "Sn": [[4.058, 0.259, 7.524], [2.332, 4.828, 4.72], [4.826, 5.848, 10.51], [1.857, 1.948, 1.535], [0.932, 8.462, 4.397], [10.008, 6.003, 6.678], [3.868, 8.242, 5.014], [9.68, 2.958, 8.648], [7.879, 3.177, 5.378], [6.67, 2.718, 10.45], [1.229, 6.62, 9.935], [6.374, 8.372, 2.473], [5.445, 5.452, 4.95], [2.497, 3.268, 9.548], [10.358, 3.707, 3.52]], "Zn": [[0.913, 0.595, 8.835], [6.121, 0.257, 5.218], [9.92, 0.52, 3.187], [7.087, 1.266, 2.838], [10.003, 4.497, 0.663], [2.397, 0.583, 4.259], [3.098, 5.783, 7.445], [9.297, 8.72, 8.771], [2.114, 2.589, 6.454], [9.54, 7.924, 1.302], [5.095, 3.129, 7.372], [9.726, 0.227, 6.127], [7.155, 5.346, 8.043], [3.229, 9.07, 9.863], [7.988, 8.485, 6.186], [4.511, 3.263, 2.23], [8.756, 6.286, 3.888], [5.559, 8.06, 7.736], [6.581, 9.487, 9.876], [2.079, 6.464, 2.239], [7.133, 5.225, 1.978], [7.436, 0.539, 7.743]]}}, "structure_relaxed_by_dft": {"cubic_cell_side_angstrom": 10.636, "positions_angstrom": {"Ga": [[1.624, 9.379, 1.423], [8.769, 0.346, 0.131], [4.678, 0.137, 1.828], [1.325, 8.635, 7.702]], "O": [[7.966, 10.21, 5.513], [5.505, 7.438, 4.06], [5.989, 6.728, 1.328], [4.917, 9.42, 6.207], [9.016, 4.875, 2.38], [2.749, 9.363, 3.724], [0.929, 2.528, 7.981], [0.284, 10.386, 4.649], [5.702, 1.77, 1.394], [1.914, 1.472, 10.29], [5.782, 1.21, 6.968], [1.01, 5.192, 3.225], [9.201, 2.157, 4.146], [9.1, 4.732, 7.986], [0.83, 0.279, 2.026], [2.972, 6.551, 0.569], [0.901, 4.531, 9.733], [1.276, 5.437, 6.398], [2.377, 10.09, 8.315], [1.404, 2.945, 4.534], [7.078, 5.053, 3.92], [3.778, 2.116, 8.446], [4.151, 4.556, 3.679], [2.04, 8.397, 6.049], [4.852, 9.526, 8.879], [8.813, 9.137, 10.561], [3.501, 4.1, 6.289], [3.023, 0.993, 5.982], [3.351, 9.797, 0.986], [8.256, 7.871, 2.782], [3.701, 4.837, 9.112], [10.582, 7.263, 8.21], [10.014, 7.359, 5.062], [2.563, 7.334, 8.554], [10.261, 6.395, 0.423], [0.687, 8.072, 2.415], [8.579, 3.383, 10.385], [0.145, 2.929, 1.724], [8.691, 2.012, 6.992], [9.871, 1.163, 9.567], [2.667, 6.803, 4.128], [7.2, 0.866, 9.762], [5.947, 6.637, 9.032], [7.456, 9.168, 8.074], [8.504, 0.561, 1.906], [6.456, 2.125, 4.397], [3.018, 3.504, 0.932], [9.399, 4.574, 5.195], [5.788, 4.274, 0.836], [10.455, 9.843, 7.594], [3.42, 1.419, 2.733], [6.313, 3.667, 8.773], [5.985, 9.572, 0.97], [6.411, 4.285, 6.322], [5.686, 10.169, 3.375], [4.565, 6.685, 6.331], [1.204, 8.661, 10.383], [7.995, 6.69, 6.643]], "Sn": [[4.063, 0.266, 7.53], [2.338, 4.813, 4.715], [4.813, 5.85, 10.5], [1.848, 1.948, 1.548], [0.924, 8.461, 4.388], [9.981, 5.986, 6.658], [3.862, 8.231, 5.009], [9.662, 2.954, 8.64], [7.856, 3.167, 5.372], [6.644, 2.711, 10.416], [1.213, 6.602, 9.908], [6.371, 8.364, 2.474], [5.46, 5.466, 4.936], [2.504, 3.255, 9.539], [10.334, 3.7, 3.515]], "Zn": [[0.908, 0.574, 8.835], [6.104, 0.26, 5.206], [9.89, 0.509, 3.189], [7.061, 1.268, 2.836], [9.976, 4.492, 0.656], [2.408, 0.585, 4.266], [3.1, 5.769, 7.438], [9.276, 8.695, 8.738], [2.071, 2.579, 6.435], [9.521, 7.915, 1.293], [5.077, 3.131, 7.345], [9.705, 0.272, 6.114], [7.139, 5.352, 8.035], [3.233, 9.024, 9.835], [7.99, 8.472, 6.126], [4.509, 3.251, 2.247], [8.745, 6.283, 3.869], [5.574, 8.046, 7.704], [6.584, 9.433, 9.847], [2.079, 6.451, 2.241], [7.124, 5.205, 1.96], [7.419, 0.532, 7.736]]}}, "run_times": ["melt and quench on the learned potential PET-MAD-S 1.6, 2 runs (102 atoms): 6,760 to 7,100 s each on 4 vCPUs (Intel Xeon).", "r²SCAN response to a field in our DFT code, 4 runs (99 to 102 atoms): 28 to 34 s each on one H100."]}